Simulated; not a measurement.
{"formula": "NaPrCu2F8", "space_group": "I422", "property": "refractive index and optical absorption", "method": {"name": "r²SCAN by independent particles, moved to HSE06's gap, without excitons, local fields, phonons or spin–orbit coupling", "program": "our DFT code", "known_error": "We have no test on magnets or with 4f electrons held in the core, and in our tests on 54 other crystals with direct gaps over 1.2 eV, it missed the refractive index measured below the gap by 3% on average."}, "notes": ["The onsets share the error of HSE06's gap. In our tests on 44 magnetic insulators of 3d metals, HSE06 missed the measured gap, mostly an edge of absorption, by 0.7 eV on average, and was usually too wide.", "The remaining notes are on the crystal's structure and ground state.", "Pr is calculated as trivalent, with its 4f electrons held in the core, so their moment and levels are left out. Its PAW file is pslibrary's, regenerated with an added f projector that was set by agreement with VASP.", "Pr's filled 4f level can really lie above the anions' bands, and narrow the gap greatly.", "r²SCAN can choose the wrong magnetic order, or give one to a crystal that really has none."], "caution": "Some of these results are doubtful; see the notes after them.", "values": {"refractive_index_at_long_wavelengths": 1.49, "electronic_permittivity": 2.21, "refractive_index_at_589_nm": 1.5, "refractive_index_at_589_nm_by_polarisation": {"across c": 1.49, "along c": 1.51}, "birefringence_at_long_wavelengths": 0.024, "birefringence_at_589_nm": 0.026, "abbe_number": 82, "onset_of_direct_absorption_at_1_per_μm_eV": 5.65, "onset_above_band_gap_eV": 0.08, "onset_of_direct_absorption_at_10_per_μm_eV": 5.85, "direct_absorption_at_589_nm_per_μm": 0, "efficiency_of_an_ideal_solar_cell_0.5_μm_thick_by_direct_absorption_percent": 0.0}, "structure": {"cell": {"a": 5.475, "c": 10.474}, "sites": [["Na", "2a", 0, 0, 0], ["Pr", "2b", 0, 0, 0.5], ["Cu", "4d", 0, 0.5, 0.25], ["F", "16k", 0.1729, 0.3221, 0.6245]], "relaxed_in": "r²SCAN", "starting_structure": "a calculated one, made by putting other elements into a structure from the Materials Project or the Crystallography Open Database and relaxing it with the learned potential PET-OMat"}, "ground_state": {"method": "r²SCAN", "program": "our DFT code", "energy_above_hull_meV_per_atom": 9, "magnetic_order_without_4f_moments": "antiferromagnetic"}, "notes_on_the_results": {"notes": ["Every transition is moved up by 3.19 eV, which makes the least direct gap 5.64 eV, as in HSE06. The band gap in HSE06 is 5.57 eV, and without phonons nothing is absorbed between the two.", "The transition across r²SCAN's least direct gap is forbidden or nearly so: its Kane energy 2|p|²/m is under 0.01 eV. No transition at that point up to 3.0 eV higher has a mean Kane energy of 1 eV.", "Some polarisation reaches 1 per μm at 5.64 eV, and at 5.82 eV all of them do, a spread of 0.18 eV. By axis, it is first reached at 5.82 eV across c and 5.64 eV along c. In between, the strongest absorption falls back to 0.02 per μm, at 5.77 eV.", "Up to 13 eV, the mean ε₂, smoothed by 0.1 eV, has 5 peaks, of which the lowest in energy and the most prominent are 0.35 at 5.9 eV, 0.78 at 8.1 eV, 1.3 at 8.7 eV and 1.3 at 9.4 eV.", "The shift exceeds the gap that it corrects, so the strength of the absorption near the edge is uncertain. Where that absorption is strong, the index is uncertain too, even at long wavelengths. In a magnet one shift for all transitions is crude, and those within an ion's own shell, which colour many such crystals, are missing. The 4f electrons of Pr are held in the core, so every transition from or to them is missing, and the real crystal can absorb light below these onsets.", "The remaining notes are on the crystal's structure and ground state.", "Without a U, the gap in r²SCAN of a compound with moments on an open d shell can be several times too narrow."]}, "run_times": {"this_property": ["Our DFT code, HSE06 single point with band energies (24 atoms, 32 k-points, bands at 1 k-point, spin-polarised): 4.7 min on 16 vCPUs (Intel Xeon).", "Our DFT code, r²SCAN single point with independent-particle optics (24 atoms, 128 k-points, 193 bands, k·p interpolation between the k-points, spin-polarised): 2.2 min on 16 vCPUs (Intel Xeon).", "Our DFT code, r²SCAN single point with independent-particle optics (24 atoms, 128 k-points, 1 k-point for the optics, 44 empty bands, spin-polarised): 37 s on 16 vCPUs (Intel Xeon).", "Together these used 2.0 vCPU-hours."]}}